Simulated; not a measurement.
{"formula": "Ag4AlF7", "space_group": "C2/m", "property": "phonon spectrum", "method": {"name": "harmonic phonons by finite displacements in r²SCAN", "program": "Our DFT code for the forces and phonopy 4.13 for the interpolation, with our own scripts for the force constants and sums", "known_error": "In our tests of r²SCAN, 11 of 136 crystals with a measured structure had an imaginary mode, and in 7 crystals whose lowest mode was at 20i to 73i cm⁻¹, VASP's lay within 9 cm⁻¹ of it."}, "notes": ["The force constants are from frozen waves at 6 distinct wavevectors, on a superlattice that is at least 7 Å across.", "The LO–TO splitting is from Born charges and ε∞ found by perturbation theory in our DFT code with r²SCAN.", "The optical frequencies at Γ are without the shift of the longitudinal modes.", "The zone's boundary is listed only where a wave doubles the cell.", "The dispersion's lines are in the reciprocal axes of the conventional cell, and run from Γ up to the wave that doubles the primitive cell. A point with * is interpolated, which is least sure for the lowest branches, and can make a real mode imaginary. At ζ = 0 the longitudinal modes have their shift for that direction. On a superlattice under 10 Å across, a low mode with * can be off by half or more, as one was in our test of HfVGe.", "A negative frequency is an imaginary one.", "Wavevectors q are in the reciprocal axes of the conventional cell.", "The remaining notes are on the crystal's structure and ground state.", "r²SCAN puts Cu's and Ag's filled d levels too high, so such a compound's gap is typically 1 to 2 eV too narrow, and can close."], "caution": "Some of these results are doubtful; see the notes after them.", "structure": {"cell": {"a": 16.901, "b": 3.755, "c": 5.454, "beta": 104.97}, "sites": [["Ag", "4i", 0.3061, 0, 0.817], ["Ag", "4i", 0.4108, 0, 0.4538], ["Al", "2a", 0, 0, 0], ["F", "2b", 0, 0.5, 0], ["F", "4i", 0.0581, 0, 0.7716], ["F", "4i", 0.0933, 0, 0.2485], ["F", "4i", 0.274, 0, 0.2447]], "relaxed_in": "r²SCAN", "starting_structure": "a calculated one from the Alexandria database"}, "values": {"has_imaginary_modes": true, "most_imaginary_frequency_cm-1": -24, "most_imaginary_at": "q = (1/2, 1/2, 1/2)", "highest_frequency_cm-1": 684, "optical_frequencies_at_gamma_cm-1": [-14, 23, 37, 42, 50, 69, 73, 79, 83, 105, 114, 117, 139, 146, 155, 202, 207, 210, 233, 252, 258, 279, 285, 306, 311, 329, 363, 384, 406, 510, 535, 610, 647], "highest_longitudinal_frequency_at_gamma_cm-1": 684, "frequencies_at_zone_boundary_cm-1": {"q = (1/2, 1/2, 1/2)": [-24, -16, 30, 35, 38, 52, 52, 63, 69, 86, 109, 111, 123, 125, 131, 132, 140, 160, 197, 242, 269, 283, 300, 303, 312, 312, 328, 336, 347, 364, 390, 416, 487, 580, 595, 641], "q = (1, 0, 1/2)": [-23, 23, 29, 34, 43, 49, 61, 71, 74, 83, 91, 93, 97, 110, 121, 132, 155, 162, 209, 214, 234, 240, 255, 262, 276, 282, 302, 306, 327, 371, 389, 419, 510, 536, 613, 677], "q = (1, 0, 0)": [-11, -9, 13, 21, 29, 42, 53, 63, 69, 74, 76, 77, 104, 124, 129, 136, 148, 152, 204, 207, 209, 229, 255, 262, 272, 290, 312, 325, 351, 364, 391, 405, 510, 535, 619, 671], "q = (1/2, 1/2, 0)": [9, 20, 22, 37, 50, 51, 56, 60, 64, 96, 107, 110, 116, 122, 132, 134, 136, 146, 154, 244, 273, 285, 302, 303, 317, 319, 326, 334, 349, 357, 387, 413, 502, 582, 595, 637], "q = (0, 0, 1/2)": [21, 23, 34, 34, 42, 42, 59, 61, 71, 73, 94, 99, 101, 110, 118, 136, 143, 169, 210, 214, 229, 232, 263, 264, 274, 296, 297, 302, 322, 370, 388, 419, 510, 536, 616, 681]}, "dispersion_cm-1": {"(ζ, 0, 0)": {"ζ = 0": [-14, 0, 0, 0, 32, 37, 42, 50, 69, 75, 79, 104, 105, 117, 120, 140, 146, 155, 202, 207, 210, 233, 252, 258, 279, 285, 311, 329, 349, 364, 391, 406, 510, 535, 619, 671], "ζ = 1/2*": [-13, -6, 8, 27, 29, 38, 42, 57, 68, 69, 80, 96, 102, 120, 126, 138, 147, 153, 203, 207, 210, 231, 254, 259, 276, 288, 311, 327, 350, 364, 391, 406, 510, 535, 619, 671], "ζ = 1": [-11, -9, 13, 21, 29, 42, 53, 63, 69, 74, 76, 77, 104, 124, 129, 136, 148, 152, 204, 207, 209, 229, 255, 262, 272, 290, 312, 325, 351, 364, 391, 405, 510, 535, 619, 671]}, "(0, ζ, 0)": {"ζ = 0": [-14, 0, 0, 0, 23, 37, 42, 50, 69, 73, 79, 83, 105, 114, 117, 139, 146, 160, 204, 207, 210, 233, 258, 261, 279, 285, 306, 329, 363, 384, 406, 416, 532, 535, 610, 647], "ζ = 1/2*": [10, 22, 22, 36, 48, 53, 53, 62, 65, 96, 108, 112, 113, 125, 130, 131, 139, 147, 154, 243, 271, 290, 301, 303, 314, 323, 324, 334, 349, 357, 387, 413, 502, 582, 595, 637], "ζ = 1": [-11, -9, 13, 21, 29, 42, 53, 63, 69, 74, 76, 77, 104, 124, 129, 136, 148, 152, 204, 207, 209, 229, 255, 262, 272, 290, 312, 325, 351, 364, 391, 405, 510, 535, 619, 671]}, "(0, 0, ζ)": {"ζ = 0": [-14, 0, 0, 0, 24, 37, 42, 50, 69, 76, 79, 96, 105, 117, 133, 146, 155, 180, 202, 208, 210, 233, 252, 258, 279, 285, 311, 313, 329, 371, 386, 406, 510, 535, 631, 672], "ζ = 1/4*": [11, 13, 21, 34, 40, 40, 50, 55, 63, 67, 90, 99, 106, 118, 129, 134, 146, 175, 202, 211, 228, 231, 255, 263, 274, 289, 307, 307, 326, 370, 387, 413, 510, 535, 624, 676], "ζ = 1/2": [21, 23, 34, 34, 42, 42, 59, 61, 71, 73, 94, 99, 101, 110, 118, 136, 143, 169, 210, 214, 229, 232, 263, 264, 274, 296, 297, 302, 322, 370, 388, 419, 510, 536, 616, 681]}}, "density_of_states": {"bin_width_cm-1": 40, "percent_of_modes": [8, 15, 12, 10, 5, 4, 6, 12, 5, 5, 3, 1, 2, 1, 3, 2, 2, 0], "percent_imaginary": 2.8}, "mean_frequency_cm-1": null, "zero_point_energy_meV_per_atom": null, "vibrational_entropy_J_per_K_mol_atoms": null, "isochoric_heat_capacity_J_per_K_mol_atoms": null}, "ground_state": {"method": "r²SCAN", "program": "our DFT code", "energy_above_hull_meV_per_atom": 47, "magnetic_order": "none"}, "notes_on_the_results": {"notes": ["There are imaginary modes at 4 of the 6 wavevectors that were calculated. The lowest calculated mode is 24i cm⁻¹ at q = (1/2, 1/2, 1/2). It has 86% of its kinetic energy on Ag and 14% on F. So the crystal would probably distort at 0 K, unless zero-point motion prevents it. Heat can make such a structure stable, which harmonic phonons can't show.", "The sums over the modes don't count as values, since they need every mode to be real. With every imaginary mode, which is 2.8% of all, taken as a real one of the same size, the sums over the zone give a mean frequency of 223 cm⁻¹, a zero-point energy of 41.4 meV per atom, and at 298 K an entropy of 34.8 and a heat capacity of 21.9 J/(K·mol of atoms). The lowest gap in the spectrum runs from 432 to 444 cm⁻¹."]}, "run_times": {"this_property": ["Our DFT code, r²SCAN single point (12 atoms, 160 k-points): 18 s on 4 vCPUs (AMD EPYC).", "Our DFT code, r²SCAN single point, 106 runs: from 7 s (12 atoms, 160 k-points) to 33 s (24 atoms, 80 k-points) on 16 vCPUs, summing to 32 min.", "Our DFT code, r²SCAN DFPT permittivity and Born charges with their ground state (12 atoms, 128 k-points, further k-points of its own for the field's response): 35 s on 16 vCPUs (AMD EPYC).", "phonopy, phonon spectrum and thermal properties from given force constants (12 atoms): 15 s on 4 vCPUs (Intel Xeon).", "phonopy, phonon density of states from given force constants (12 atoms): 6 s on 4 vCPUs (Intel Xeon).", "phonopy, phonon dispersion from given force constants (12 atoms): 2 s on 4 vCPUs (Intel Xeon).", "Together these used 8.7 vCPU-hours."]}}